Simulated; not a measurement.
{"formula": "Sc3GaC", "space_group": "Pm-3m", "property": "shifts of the vibrations at Γ with pressure", "method": {"name": "harmonic modes at Γ, from force constants by perturbation theory in r²SCAN, in cells with 2% less and more volume, with the shape and atoms relaxed", "program": "The DFT code, with our own scripts for the modes and their slopes", "known_error": "In our only test on a metal, Sb, the slope was nearly twice the measured one, while in 14 insulators without moments, half of 62 measured slopes, all under 10 cm⁻¹ per GPa, were met within 0.4."}, "notes": ["A Grüneisen parameter is −d ln ν/d ln V, and a slope is that times the frequency over the bulk modulus, both at zero pressure and 0 K.", "In our tests, two codes' Grüneisen parameters differed by up to 0.15 for lines above 170 cm⁻¹, and mostly by up to 0.4 for those from 90 to 150, and none under 90 was compared. For a line near 90 cm⁻¹ that pressure softens fast, they were −5.9 and −4.4.", "In our tests on 20 non-magnetic metals in r²SCAN, 1.5 times the k-points along each axis changed the highest line's Grüneisen parameter by 3% or less in 18, and by 10 and 14% in the other two.", "The k-points can move a metal's low modes far: in our tests a denser mesh raised one by half in one metal, and made a large imaginary one real in another."], "caution": "Some of these results are doubtful; see the notes after them.", "structure": {"cell": {"a": 4.467}, "sites": [["Sc", "3c", 0, 0.5, 0.5], ["Ga", "1a", 0, 0, 0], ["C", "1b", 0.5, 0.5, 0.5]], "relaxed_in": "r²SCAN", "starting_structure": "a calculated one from the Materials Project"}, "values": {"highest_mode_slope_cm-1_per_GPa": 6.8, "highest_mode_gruneisen_parameter": 1.49, "least_gruneisen_parameter_of_modes_from_50_cm-1": 0.51, "modes": [{"frequency_cm-1": 134, "symmetry": "T1u", "allowed_in": "infrared", "gruneisen_parameter": 2.2, "slope_cm-1_per_GPa": 2.8, "kinetic_energy_and_motion": "Ga 67%, Sc 32%"}, {"frequency_cm-1": 180, "symmetry": "T2u", "allowed_in": "neither Raman nor infrared", "gruneisen_parameter": 0.51, "slope_cm-1_per_GPa": 0.9, "kinetic_energy_and_motion": "Sc 100%"}, {"frequency_cm-1": 293, "symmetry": "T1u", "allowed_in": "infrared", "gruneisen_parameter": 0.93, "slope_cm-1_per_GPa": 2.5, "kinetic_energy_and_motion": "Sc 94%"}, {"frequency_cm-1": 489, "symmetry": "T1u", "allowed_in": "infrared", "gruneisen_parameter": 1.49, "slope_cm-1_per_GPa": 6.8, "kinetic_energy_and_motion": "C 88%; stretches Sc–C"}], "bulk_modulus_GPa": 107}, "ground_state": {"method": "r²SCAN", "program": "dft", "energy_above_hull_meV_per_atom": 0, "magnetic_order": "none"}, "notes_on_the_results": {"notes": ["If it's really a metal, free electrons largely hide the infrared lines.", "A separate calculation of its harmonic spectrum, by frozen waves, found no imaginary mode at its own wavevectors.", "The remaining notes are on the crystal's structure and ground state.", "The ground state's bands, in r²SCAN, touch or overlap only slightly, and that functional can close a real gap."]}, "run_times": {"this_property": ["r²SCAN relaxation in a fixed cell, 3 runs (5 atoms, 11×11×11 k-mesh, 1 step): 10 s each on 4 vCPUs (Intel Xeon), summing to 30 s.", "r²SCAN DFPT Γ-point phonons with their ground state, 3 runs (5 atoms, 11×11×11 k-mesh): 66 s to 2.5 min each on 16 vCPUs, summing to 4.7 min.", "Together these used 77 vCPU-minutes."]}}